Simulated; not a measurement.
{"material": "A free film of monoclinic (P2₁/c) HfO2 with (-101) faces, 8 layers of cations thick, at its crystal's own lattice, with 1 × (3 O replaced by 2 N) on each face of the cell", "series": ["A free film of monoclinic (P2₁/c) HfO2 with (-101) faces, 8 layers of cations thick, at its crystal's own lattice, with both faces ended alike. What changes is the ending.", "A free film of HfO2 with faces that come from the fluorite cube's {110}, 8 layers of cations thick, at its crystal's own lattice, with 1 × (3 O replaced by 2 N) on each face of the cell. What changes is the phase and its face.", "A free film of a compound in the phase monoclinic (P2₁/c) with (-101) faces, 8 layers of cations thick, at its crystal's own lattice, with 1 × (3 O replaced by 2 N) on each face of the cell. What changes is the compound."], "method": "Plane-wave PAW DFT in VASP 6.6.1, with static nuclei and a 600 eV cutoff, on a neutral periodic film of Hf16O26N4 with 14 Å of vacuum and a dipole correction. It was cut from the crystal's r²SCAN+rVV10 structure (indexed on a cell of 5.087, 5.183 and 5.249 Å at 90.0°, 99.3° and 90.0°), with a face of 5.183 × 6.693 Å at 90.0°. Energies are on a 2×1 k-mesh that is shifted off Γ. Levels are on a 2×2 one with Γ, which can miss a band's edge, and so are HSE06's energies, as differences from r²SCAN+rVV10's. One-shot HSE06 is HSE06's energy and levels on r²SCAN+rVV10's orbitals, without self-consistency. There is no vibrational energy, substrate or electrode. The learned potential PET-MAD, with an electrostatic term of ours, relaxed 1061 arrangements of a face on 2 cuts of the crystal, with the inside held, and then 44 whole films. With its steps, r²SCAN+rVV10 relaxed 3 structures, and this is the lowest that keeps the phase. The others ended +0.48 and +0.71 eV from it. No larger cell was searched, and no other phase unless the film fell into it. Every atom was free, with no symmetry. The other functionals' values are single points on that structure and on its crystal's. By our own marks, a film keeps its phase if at most a twentieth of its middle layers' bonds break, as few are new, and as vectors they lie within 0.42 Å of the crystal's on average. A bond that moves by over 1.2 Å counts as broken.", "known_errors": ["We have no measured energy for this sort of ending.", "The crystals' ionisation energies in HSE06, one-shot or self-consistent, against 9 from photoemission on oxides and GaN: 7% off on average (our mark is 10%), and 3 are too large in size; the changes between them are 71% off (mark 50%), and 24 of 27 go the right way. This missed our marks.", "A search with twice the effort, from another seed, found a lower form, by over 0.02 J/m², in 3 of 34 films with an ending or moved ions that keep their phase. The largest gain was 0.09 J/m², or 8% of their mean surface energy.", "The records give the forms so found, but a film with no such start may have missed as much.", "In PBEsol, Quantum ESPRESSO's energies for each area differ from VASP's by 1.1% on average, in 82 of our bare films.", "On average over the 348 of our bare HfO2 films that had both, one-shot HSE06 differs from self-consistent HSE06 by 0.3% in the energy for each area, +0.05 eV (+0.6%) in the ionisation energy and +0.13 eV (+2.5%) in the gap.", "Another code, our DFT code, with its own PAW files, puts the polar, antipolar and tetragonal crystals' r²SCAN+rVV10 energies over the monoclinic's within 2.1 meV per cation of VASP's, and within 3.5%."], "thickness_at_the_crystal's_density_nm": 1.57, "r²SCAN+rVV10_phase": "Of the 78 bonds that its middle has as cut, it has broken 0, and it has made 2 new. As vectors they lie 0.25 Å from the crystal's. The coordination there is 6.8. So it keeps its phase.", "energies": {"about": "The film's energy over that of its crystal and the gases, for the area of its two faces, so it's their mean. The cell takes up 4 NH3 and gives off 6 H2O, as free molecules at 0 K.", "surface_energy_J_per_m2": {"r²SCAN+rVV10": 3.996, "r²SCAN": 3.706, "PBEsol": 3.351, "LDA": 3.77, "one-shot HSE06": 3.316, "HSE06": 3.309, "spread_as_percent_of_the_main_value": 17}, "the_compound's_usual_phase": "monoclinic (P2₁/c)", "the_film's_energy_over_that_phase's_crystal_and_the_gases_meV_per_cation": {"r²SCAN+rVV10": 1081.6, "r²SCAN": 1002.9, "PBEsol": 906.9, "LDA": 1020.2, "one-shot HSE06": 897.4, "HSE06": 895.5}, "coverage": "2.88 × (3 O replaced by 2 N) per nm²", "energy_of_the_change_from_the_bare_film_eV": {"for": "each (3 O replaced by 2 N)", "r²SCAN+rVV10": 4.646, "r²SCAN": 4.525, "PBEsol": 4.018, "LDA": 4.451, "one-shot HSE06": 3.991, "HSE06": 3.987, "methods_agree_on_the_sign": "yes"}}, "r²SCAN+rVV10_stress": {"about": "The film's stress beyond its crystal's, as the mean of its two faces. It's positive where a face would shrink, and x is along the cell's first axis.", "surface_stress_N_per_m": {"xx": -0.45, "yy": 0.27, "xy": 0.0}}, "levels_eV": {"the_top's_vacuum_over_the_bottom's": {"r²SCAN+rVV10": 0.0, "r²SCAN": 0.0, "PBEsol": 0.0, "LDA": 0.0, "HSE06": 0.0}, "about_the_edges": "Against the vacuum beside each face. The film's own edges are its last filled and first empty levels, wherever in the film they lie. The crystal's edges are those of the bulk, placed by the mean potential at the middle layers' cations, so they leave out surface states and confinement.", "the_film's_own_edges": {"r²SCAN+rVV10": {"top": {"ionisation_energy": 6.47, "electron_affinity": 2.27}, "bottom": {"ionisation_energy": 6.47, "electron_affinity": 2.28}, "gap": 4.19}, "one-shot HSE06": {"top": {"ionisation_energy": 7.06, "electron_affinity": 1.81}, "bottom": {"ionisation_energy": 7.06, "electron_affinity": 1.81}, "gap": 5.25}, "HSE06": {"top": {"ionisation_energy": 7.05, "electron_affinity": 1.86}, "bottom": {"ionisation_energy": 7.05, "electron_affinity": 1.86}, "gap": 5.19}}, "the_crystal's_edges": {"r²SCAN+rVV10": {"top": {"ionisation_energy": 7.02, "electron_affinity": 2.46}, "bottom": {"ionisation_energy": 7.02, "electron_affinity": 2.46}, "gap": 4.55}, "one-shot HSE06": {"top": {"ionisation_energy": 7.75, "electron_affinity": 2.0}, "bottom": {"ionisation_energy": 7.76, "electron_affinity": 2.0}, "gap": 5.76}, "HSE06": {"top": {"ionisation_energy": 7.71, "electron_affinity": 2.05}, "bottom": {"ionisation_energy": 7.71, "electron_affinity": 2.06}, "gap": 5.66}}, "change_in_the_crystal's_ionisation_energy_from_the_bare_film_as_the_faces'_mean": {"r²SCAN+rVV10": -0.02, "one-shot HSE06": -0.02, "HSE06": -0.03, "methods_agree_on_the_sign": "too close to tell"}}, "r²SCAN+rVV10_structure": {"about": "Coordinations are Hoppe's effective ones, with their weighted bond lengths. An anion's charge is Bader's, with its hydrogens'. A face's anions are those down to 1.2 Å under its outer layer of cations.", "space_group_within_0.05_A": "P2_1", "its_cut_leaves_two_like_faces": true, "the_crystal": {"coordination": 6.8, "bond_A": 2.125, "bader_charge_e": 2.65, "anions": ["4 O on 3 cations at 2.08 Å, -1.30 e", "4 O on 4 cations at 2.19 Å, -1.35 e"]}, "layers_of_cations_from_the_top": {"coordination": [4.9, 6.3, 6.8, 6.8, 6.8, 6.8, 6.3, 4.9], "bond_A": [2.038, 2.137, 2.153, 2.129, 2.129, 2.153, 2.137, 2.038], "bader_charge_e": [2.49, 2.55, 2.63, 2.66, 2.66, 2.63, 2.55, 2.49]}, "spacings_between_them_A": [1.589, 1.916, 2.056, 1.962, 2.056, 1.916, 1.59], "their_changes_from_the_crystal's_percent": [-19.3, -2.6, 4.4, -0.3, 4.4, -2.7, -19.2], "each_face's_anions_and_any_foreign_ones_inside": {"top": ["1 O on 2 cations at 1.97 Å, -1.29 e", "3 O on 3 cations at 2.08 Å, -1.30 e"], "bottom": ["1 O on 2 cations at 1.97 Å, -1.29 e", "3 O on 3 cations at 2.08 Å, -1.30 e"], "inside": ["4 N on 4 cations at 2.15 Å, -1.72 e"]}, "cell_A": [[5.183, 0.0, 0.0], [0.0, 6.693, 0.0], [0.0, 0.0, 28.7]], "fractional_positions": {"O": "0.1095 0.8623 0.7567; 0.2750 0.3528 0.7447; 0.7908 0.3707 0.7400; 0.6787 0.0485 0.7013; 0.7601 0.6490 0.6788; 0.7885 0.3253 0.6306; 0.7528 0.9009 0.6072; 0.2465 0.8427 0.5968; 0.2048 0.4044 0.5812; 0.6973 0.5864 0.5610; 0.7500 0.1615 0.5387; 0.2576 0.0990 0.5306; 0.3116 0.6687 0.5087; 0.8116 0.8477 0.4912; 0.7577 0.4175 0.4694; 0.2502 0.3549 0.4613; 0.1973 0.9301 0.4390; 0.7046 0.1121 0.4188; 0.7462 0.6737 0.4032; 0.2527 0.6156 0.3928; 0.2884 0.1912 0.3694; 0.2601 0.8674 0.3213; 0.1784 0.4681 0.2986; 0.2907 0.1460 0.2600; 0.7749 0.1637 0.2553; 0.6094 0.6544 0.2433", "Hf": "0.0459 0.5967 0.7291; 0.0293 0.1204 0.7268; 0.5286 0.3524 0.6865; 0.4727 0.8634 0.6587; 0.9672 0.6059 0.6147; 0.0393 0.1296 0.5969; 0.5431 0.8697 0.5425; 0.4662 0.3863 0.5258; 0.9662 0.1301 0.4742; 0.0430 0.6468 0.4575; 0.5392 0.3868 0.4031; 0.4671 0.9104 0.3853; 0.9726 0.6533 0.3413; 0.0284 0.1643 0.3135; 0.5292 0.3962 0.2732; 0.5457 0.9200 0.2709", "N": "0.2638 0.5991 0.6708; 0.2286 0.1205 0.6643; 0.7286 0.3961 0.3357; 0.7637 0.9176 0.3292"}}, "run_times": ["a crystal's r²SCAN+rVV10 relaxation in VASP, with steps from PET-MAD, 3 runs (12 to 24 atoms): 415 to 482 s each on 16 vCPUs (AMD EPYC).", "a search of the faces with the learned potential PET-MAD, 7 runs (46 to 48 atoms): 101 to 343 s each on 16 vCPUs (AMD EPYC, Intel Xeon).", "a film's r²SCAN+rVV10 relaxation in VASP, with steps from PET-MAD, 4 runs (46 to 48 atoms): 398 to 478 s each on 16 vCPUs (AMD EPYC, Intel Xeon).", "relaxations with the learned potential PET-MAD, 4 runs (46 to 48 atoms): 24 to 50 s each on 8 vCPUs (AMD EPYC, Intel Xeon).", "a film's single points in VASP, in r²SCAN+rVV10, r²SCAN, PBEsol and the LDA, with Bader's charges by critic2, 2 runs (46 to 48 atoms): 663 to 759 s each on 16 vCPUs (AMD EPYC).", "a film's one-shot HSE06 single point in VASP, after one in r²SCAN+rVV10, 2 runs (46 to 48 atoms): 652 to 657 s each on 16 vCPUs (AMD EPYC).", "a film's HSE06 single point in VASP, after one in r²SCAN+rVV10, 2 runs (46 to 48 atoms): 3,932 to 5,099 s each on 32 vCPUs (AMD EPYC).", "a crystal's single points in VASP, in r²SCAN+rVV10, r²SCAN, PBEsol and the LDA, with Bader's charges by critic2 (12 atoms): 165 s on 8 vCPUs (Intel Xeon).", "a crystal's one-shot HSE06 single point in VASP, after one in r²SCAN+rVV10, 2 runs (12 atoms): 103 to 135 s each on 8 vCPUs (AMD EPYC, Intel Xeon).", "a crystal's HSE06 single point in VASP, after one in r²SCAN+rVV10 (12 atoms): 998 s on 16 vCPUs (AMD EPYC).", "a crystal's single points in VASP, in r²SCAN+rVV10, r²SCAN, PBEsol and the LDA, with Bader's charges by critic2 (12 atoms): 176 s on 16 vCPUs (AMD EPYC).", "a crystal's HSE06 single point in VASP, after one in r²SCAN+rVV10 (12 atoms): 583 s on 32 vCPUs (AMD EPYC).", "a crystal's r²SCAN+rVV10 relaxation in VASP, with steps from PET-MAD, 6 runs (12 atoms): 264 to 519 s each on 8 vCPUs (AMD EPYC).", "a molecule's r²SCAN+rVV10 relaxation in VASP, and its single points in the other functionals, 2 runs (3 to 4 atoms): 344 to 457 s each on 16 vCPUs (AMD EPYC, Intel Xeon)."]}